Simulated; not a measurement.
{"formula": "Ba3Bi2Te2S4", "space_group": "R-3m", "property": "Seebeck coefficient against doping and temperature", "of": {"carriers": "holes"}, "method": {"name": "Boltzmann equation at a constant relaxation time, on r²SCAN's bands with spin–orbit coupling and without rVV10", "program": "The DFT code and BoltzTraP2 26.3.1", "known_error": "In our tests on 18 doped crystals with gaps under 1 eV in r²SCAN, it missed 76 measured coefficients by 24 μV/K in the median, and nine in ten by under 100. Our checks add no k-points between the lines that a note describes, so a value can occasionally be off by several times what they show, above all where many bands cross near an edge, as in a supercell."}, "notes": ["The undoped values hang on the gap, and the coefficient above all on the assumption that electrons and holes have the same relaxation time. At 300 K they hold only for a perfect crystal, since a real one's defects can outnumber so few carriers.", "Each mass is that of one parabolic band with as many holes and the same conductivity or Seebeck coefficient. Those are of the holes alone, and count the undoped crystal's own among them.", "While one sign of carrier conducts, the coefficient depends on how the relaxation time changes with energy, and not on its length. The second set of values has scattering in proportion to the density of states, which in doped crystals missed measurements by more, nearly always falling short, and sometimes had the wrong sign.", "The highest power factor is sought among the dopings of 10¹⁷ to 10²¹ per cm³ that give the coefficient the carriers' own sign, and leave the Fermi level within 0.5 eV of the gap.", "Doping only moves the Fermi level in the static crystal's bands, which is crude at 10²¹ per cm³. Phonon drag and polarons are left out, and whether the crystal can be so doped or so heated isn't calculated.", "The remaining notes are on the crystal's structure and ground state.", "The ground state's two gaps alone don't show whether spin–orbit coupling has inverted the bands.", "Without spin–orbit coupling, the gap in r²SCAN+rVV10 of a compound of Pb, Bi or Po can be far wider than the real one, as it is in PbTe and Bi₂Te₃.", "With spin–orbit coupling a gap in r²SCAN+rVV10 is usually too narrow, unless the bands are inverted, so it needn't be nearer the real one than the gap without."], "caution": "Some of these results are doubtful; see the notes after them.", "values": {"net_doping_per_cm3": [1e+18, 1e+19, 1e+20, 1e+21], "seebeck_coefficient_microvolt_per_K": {"300 K": [333, 160, 45, null], "600 K": [-88, 182, 89, 20], "900 K": [-117, -8, 120, 35]}, "seebeck_coefficient_with_scattering_by_density_of_states_microvolt_per_K": {"300 K": [274, 117, 4, null], "600 K": [-199, 58, 29, -43], "900 K": [-162, -135, 31, -47]}, "seebeck_coefficient_by_axis_microvolt_per_K": {"a": {"300 K": [333, 160, 45, null], "600 K": [-88, 182, 89, 20], "900 K": [-117, -8, 120, 35]}, "c": {"300 K": [215, 43, 55, null], "600 K": [-125, 63, 122, null], "900 K": [-85, null, null, null]}}, "conductivity_over_relaxation_time_1e18_per_ohm_m_s": {"300 K": [0.079, 0.67, 3.2, null], "600 K": [0.31, 0.51, 2.8, 8.0], "900 K": [0.95, 0.83, 2.4, 7.6]}, "conductivity_over_relaxation_time_by_axis_1e18_per_ohm_m_s": {"a": {"300 K": [0.12, 1.0, 4.7, null], "600 K": [0.47, 0.76, 4.2, 12], "900 K": [1.4, 1.2, 3.6, 11]}, "c": {"300 K": [0.00039, 0.0018, 0.0025, null], "600 K": [0.0011, 0.0011, 0.0029, null], "900 K": [0.0021, 0.0018, null, null]}}, "undoped_seebeck_coefficient_microvolt_per_K": {"300 K": -197, "600 K": -146, "900 K": -126}, "undoped_seebeck_coefficient_with_scattering_by_density_of_states_microvolt_per_K": {"300 K": -327, "600 K": -216, "900 K": -162}, "undoped_seebeck_coefficient_by_axis_microvolt_per_K": {"a": {"300 K": -197, "600 K": -146, "900 K": -126}, "c": {"300 K": -267, "600 K": -140, "900 K": -89}}, "undoped_conductivity_over_relaxation_time_1e18_per_ohm_m_s": {"300 K": 0.021, "600 K": 0.35, "900 K": 0.98}, "undoped_conductivity_over_relaxation_time_by_axis_1e18_per_ohm_m_s": {"a": {"300 K": 0.032, "600 K": 0.52, "900 K": 1.5}, "c": {"300 K": 0.00019, "600 K": 0.0013, "900 K": 0.0022}}, "undoped_carriers_of_each_sign_per_cm3": {"300 K": 7.9e+16, "600 K": 1.7e+18, "900 K": 6.8e+18}, "fermi_level_below_the_valence_band_top_eV": {"300 K": [-0.05, 0.02, 0.15, null], "600 K": [-0.12, -0.04, 0.13, 0.48], "900 K": [-0.14, -0.09, 0.1, 0.46]}, "conductivity_mass_in_electron_masses": {"300 K": [0.36, 0.42, 0.89, null], "600 K": [0.59, 0.63, 0.99, 3.5], "900 K": [0.86, 0.88, 1.2, 3.7]}, "seebeck_mass_in_electron_masses": {"300 K": [0.32, 0.31, 0.32, null], "600 K": [0.33, 0.33, 0.34, 0.33], "900 K": [0.35, 0.35, 0.36, 0.39]}, "highest_power_factor_over_relaxation_time_1e10_W_per_m_K2_s": {"300 K": 1.7, "600 K": 2.9, "900 K": 3.5}, "doping_at_that_power_factor_per_cm3": {"300 K": 8e+18, "600 K": 3e+19, "900 K": 1e+20}, "seebeck_coefficient_at_that_power_factor_microvolt_per_K": {"300 K": 177, "600 K": 147, "900 K": 120}, "gap_of_these_bands_eV": 0.21}, "structure": {"cell": {"a": 4.408, "c": 63.337}, "sites": [["Ba", "3a", 0, 0, 0], ["Ba", "6c", 0, 0, 0.2737], ["Bi", "6c", 0, 0, 0.4491], ["Te", "6c", 0, 0, 0.1907], ["S", "6c", 0, 0, 0.0885], ["S", "6c", 0, 0, 0.3631]], "relaxed_in": "r²SCAN+rVV10", "starting_structure": "a calculated one, made by putting other elements into a structure from the Materials Project or the Crystallography Open Database and relaxing it with the learned potential PET-OMat"}, "ground_state": {"method": "r²SCAN+rVV10", "program": "dft", "energy_above_hull_meV_per_atom": 29, "magnetic_order": "none"}, "notes_on_the_results": {"notes": ["The undoped crystal's own electrons and holes change the coefficient by 10 μV/K or more up to 10¹⁸ per cm³ at 300 K, up to 10¹⁹ at 600 K and up to 10²⁰ at 900 K, and the second set's often at heavier doping and lower temperature too. Those values, of which some even have their sign reversed, hang on the gap, and on giving electrons and holes the same relaxation time. r²SCAN usually makes a gap too narrow. HSE06 gives these bands a gap of 0.33 eV.", "The bands have a gap of 0.21 eV, against a gap of 0.96 eV without spin–orbit coupling.", "The sums count the calculated bands' states within 1.2 eV of the band edges, with BoltzTraP2's limit on the Fermi function's argument (fd._FD_XMAX) set to 60. For the second set, our script finds the mean squared velocity at each energy in bins of 0.005 meV, on up to eight randomly shifted k-meshes.", "BoltzTraP2 interpolated the bands from 435 k-points that symmetry leaves distinct, and misses further points near the edges by about 1 meV. The crystal's lattice planes lie up to 21.1 Å apart, so each k-point near a band edge was put on a line of 16 across the zone, at right angles to those planes. As a check, the sums were repeated with lines of half as many, and with a Fourier series that is smoother from one line to the next, and on a coarser mesh of the interpolated bands, each time with other random shifts. That changes the given tables of Seebeck coefficients and conductivities by 5% or less, with a coefficient's size taken as at least 86 μV/K and at most 500. Any that it changes by over 5%, or doesn't give, is null, as is an axis's coefficient wherever its conductivity is. So is any mass or power factor that rests on one, or itself changes by over 10%, or whose best doping isn't settled.", "A Seebeck coefficient is also null where the Fermi level would lie over 0.5 eV beyond the gap, which wasn't calculated.", "The values without an axis are for grains of all orientations side by side. It can conduct under 5% as well along c as it does at best, so the coefficient there is of little use, and a few carriers of the other sign can set it."]}, "run_times": {"this_property": ["r²SCAN single point, 2 runs (11 atoms): 9 s (25 k-points) and 14 s (169 k-points) on 4 vCPUs (AMD EPYC).", "r²SCAN single point with band energies (11 atoms, 100 k-points, bands at 58 k-points): 11 s on 16 vCPUs (AMD EPYC).", "r²SCAN single point with band energies (11 atoms, 100 k-points, bands at 7 k-points): 16 s on 4 vCPUs (AMD EPYC).", "r²SCAN+SOC single point with band energies, 4 runs (11 atoms, 64 k-points): from 9 s (bands at 21 k-points) to 40 s (bands at 32 k-points) on 16 vCPUs, summing to 82 s.", "r²SCAN+SOC single point with band energies, 2 runs (11 atoms, 64 k-points, bands at 188 k-points): 66 s to 2.2 min each on 16 vCPUs (Intel Xeon).", "BoltzTraP2, band interpolation and Boltzmann transport, 4 runs (11 atoms, 5 bands): from 12 s (223 irreducible k-points) to 21 s (435 irreducible k-points) on 4 vCPUs (AMD EPYC), summing to 69 s.", "Together these used 85 vCPU-minutes."]}}